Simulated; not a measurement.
{"formula": "KAg2HfF8", "space_group": "P-1", "property": "a calculation that gave no result", "of": {"calculation": "a fit to the energies of spin orders", "settings": {"transition": "Néel"}}, "method": {"name": "a fit to the energies of spin orders, for the crystal as relaxed in r²SCAN", "program": "The DFT code for the ground state"}, "notes": ["The remaining notes are on the crystal's structure and ground state.", "r²SCAN can choose the wrong magnetic order, or give one to a crystal that really has none."], "caution": "The crystal's structure or ground state is in some doubt; see the notes after the results.", "structure": {"cell": {"a": 4.739, "b": 5.372, "c": 7.545, "alpha": 94.5, "beta": 91.74, "gamma": 93.69}, "sites": [["K", "1a", 0, 0, 0], ["Ag", "2i", 0.4637, 0.4926, 0.763], ["Hf", "1b", 0, 0, 0.5], ["F", "2i", 0.1242, 0.7737, 0.2988], ["F", "2i", 0.1545, 0.7951, 0.6856], ["F", "2i", 0.3519, 0.2365, 0.5069], ["F", "2i", 0.4821, 0.2644, -0.0047]], "relaxed_in": "r²SCAN", "starting_structure": "a calculated one from the Alexandria database"}, "ground_state": {"method": "r²SCAN", "program": "dft", "energy_above_hull_meV_per_atom": 77, "magnetic_order": "antiferromagnetic", "kind_of_order_is_decided_in_this_method": false}, "notes_on_the_results": {"notes": ["The calculation in r²SCAN gave no ordering temperature. The couplings were to be fitted to the energies of collinear orders. 16 runs were made, in cells of up to 24 atoms, of which 3 are left out, for moments that changed their sizes or directions. The k-meshes have 54 to 96 points. That leaves too few to fix the couplings, so there are no values. Spins that turn over or change size with their order don't follow a Heisenberg model.", "The remaining notes are on the crystal's structure and ground state.", "The magnetic order is undecided, since the lowest states are too close to rank with confidence.", "The gap depends on the order: in r²SCAN and on the same k-points, another state, with a net moment of 1.0 μB per formula unit, has a gap that is 0.22 eV narrower.", "Where a spin is spread over several atoms, as here, the gap in r²SCAN was typically about half of HSE06's in our tests."]}, "run_times": {"this_calculation": ["r²SCAN single point, 16 runs (spin-polarised): from 8 s (12 atoms, 96 k-points) to 20 s (24 atoms, 60 k-points) on 16 vCPUs (AMD EPYC), summing to 3.4 min."]}}